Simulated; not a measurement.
{"formula": "Ti2GeSi3", "space_group": "C222_1", "property": "band gap", "method": {"name": "HSE06, without phonons or spin–orbit coupling", "program": "dft", "known_error": "In our tests HSE06 closed several narrow gaps, of up to 0.3 eV, and an optical one of 0.75 eV. A zero can also be false where the real crystal has a lower symmetry."}, "structure": {"cell": {"a": 4.843, "b": 8.335, "c": 8.581}, "sites": [["Ti", "4a", 0.2472, 0, 0], ["Ti", "4b", 0, 0.751, 0.25], ["Ge", "4b", 0, 0.4146, 0.25], ["Si", "4b", 0, 0.0873, 0.25], ["Si", "8c", 0.244, 0.1638, 0.4968]], "relaxed_in": "r²SCAN", "starting_structure": "an ordered model of a disordered alloy, made by putting other elements into a structure from the Materials Project or the Crystallography Open Database and relaxing it with the learned potential PET-OMat"}, "values": {"band_gap_eV": 0.0}, "ground_state": {"method": "r²SCAN", "program": "dft", "energy_above_hull_meV_per_atom": 65, "band_gap_eV": 0.0, "magnetic_order": "none"}, "run_times": {"this_property": ["HSE06 single point with band energies (12 atoms, 108 k-points, bands at 5 k-points): 2.0 min on 16 vCPUs (AMD EPYC)."]}}